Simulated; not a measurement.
{"material": "amorphous Hf₀.₉Si₀.₁O₂ on GaN", "family": "amorphous insulators on GaN and silicon carbide", "design": {"channel": "GaN", "host": "Hf", "guest": "Si", "share": 0.1, "nitrogen": 0}, "what": "one periodic stack of amorphous Hf₀.₉Si₀.₁O₂ and GaN(0001), with two interfaces", "formula": "Ga120Hf32H18N120O81Si4", "method": "Quenched from the melt with the learned potential PET-MAD, and partly relaxed in r²SCAN with the channel's inner planes held. The barriers use this stack's line-up, HSE06 edges for the channel, and dielectric-dependent PBE0 edges for the vibrating glass. The channel is two mirrored halves, whose backs are capped with hydrogen and face each other across a gap.", "check_against_measurements": {"summary": "Barriers for holes were compared with 18 photoemission values from three groups, mostly of simple oxides on GaN. A change of insulator within one group's values was 0.63 eV off, against 1.03 eV for predicting no change, but among the metal oxides alone it was hardly better than predicting no change. Barriers for electrons failed the same check (1.6 eV off, no better than no change), and oxynitrides, the interface's own dipole and the other properties are unchecked.", "properties": {"barrier for holes": {"bar": "missed, with an error in a change of 0.63 eV, where 0.5 was allowed and predicting no change gives 1.03", "least_change_taken_as_resolved": "0.65 eV"}}, "failed": {"barrier for electrons": "an error in a change of 1.63 eV, against a bar of 0.50 and 1.60 for predicting no change"}}, "known_limit": "Against 12 measured cases on GaN and SiC, ten of this method's conduction edges were within about 0.8 eV, as often high as low. MgO's was about 3 eV too low, and that of an oxide of Al and Ti 1.5 eV too high. So a change in the barrier for electrons between insulators was no better than predicting none.", "caveats": ["By our own rule, a cell is partly crystallised if its cations' strongest Bragg peak is over half a perfect crystal's. Glassy ones have 0.15 to 0.4 of it, and some lie between.", "The hybrid's gaps of these glasses can miss those of real films by about 2 eV either way. Silica's is 9.9 eV against a measured 8.9 (Afanas'ev and Stesmans, 2000), and MgO's barriers on GaN are 2.3 eV for holes and 0.1 for electrons, against a measured 1.2 and 2.8 (Supardan and colleagues, 2019)."], "against_photoemission": "This very pair wasn't compared. In the check's HfO₂ on GaN, the barrier for holes is 0.31 eV above the median of 2 series of measurements (whose values span 1.3 eV). This design may miss by another amount.", "quench_ps": 13.8, "partly_crystallised": false, "strongest_bragg_peak_of_the_cations": 0.291, "barriers_ev": {"electrons": 1.988, "holes": 1.333}, "r2scan_gap_at_one_k_point_ev": 2.425, "largest_force_left_ev_angstrom": 0.382, "structure_from_learned_potential": {"lattice_angstrom": [[9.567, 5.524, 0.0], [-9.567, 5.524, 0.0], [0.0, 0.0, 45.319]], "sites_fractional": [["Ga", 0.9976, 0.4984, 0.6182], ["Ga", 0.1609, 0.83, 0.6172], ["Ga", 0.9935, 0.9971, 0.6197], ["Ga", 0.1658, 0.3316, 0.618], ["Ga", 0.3322, 0.6661, 0.6182], ["Ga", 0.3249, 0.1575, 0.6253], ["Ga", 0.4956, 0.4969, 0.6161], ["Ga", 0.6666, 0.832, 0.6213], ["Ga", 0.4962, 0.9992, 0.6182], ["Ga", 0.6619, 0.3298, 0.6171], ["Ga", 0.8234, 0.6599, 0.6214], ["Ga", 0.8315, 0.1636, 0.618], ["N", 0.1643, 0.6647, 0.6043], ["N", 0.3273, 0.999, 0.6055], ["N", 0.1652, 0.1626, 0.6065], ["N", 0.3304, 0.499, 0.604], ["N", 0.5003, 0.833, 0.6057], ["N", 0.4895, 0.3231, 0.6058], ["N", 0.6629, 0.6652, 0.6047], ["N", 0.8305, 0.9983, 0.6046], ["N", 0.6671, 0.1664, 0.6041], ["N", 0.8307, 0.4983, 0.6051], ["N", 0.9902, 0.8272, 0.6059], ["N", 0.9979, 0.3315, 0.6047], ["Ga", 0.1666, 0.6665, 0.5614], ["Ga", 0.3327, 0.0012, 0.5623], ["Ga", 0.1674, 0.1656, 0.5628], ["Ga", 0.3328, 0.5, 0.5612], ["Ga", 0.501, 0.8335, 0.5623], ["Ga", 0.4973, 0.3304, 0.5622], ["Ga", 0.6672, 0.6675, 0.562], ["Ga", 0.833, 0.9995, 0.5619], ["Ga", 0.6672, 0.1667, 0.5614], ["Ga", 0.8333, 0.5006, 0.5619], ["Ga", 0.9978, 0.8322, 0.5624], ["Ga", 0.9997, 0.333, 0.5616], ["N", 0.0, 0.5, 0.5477], ["N", 0.1667, 0.8333, 0.5477], ["N", 0.0, 0.0, 0.5477], ["N", 0.1667, 0.3333, 0.5477], ["N", 0.3333, 0.6667, 0.5477], ["N", 0.3333, 0.1667, 0.5477], ["N", 0.5, 0.5, 0.5477], ["N", 0.6667, 0.8333, 0.5477], ["N", 0.5, 0.0, 0.5477], ["N", 0.6667, 0.3333, 0.5477], ["N", 0.8333, 0.6667, 0.5477], ["N", 0.8333, 0.1667, 0.5477], ["Ga", 0.0, 0.5, 0.5045], ["Ga", 0.1667, 0.8333, 0.5045], ["Ga", 0.0, 0.0, 0.5045], ["Ga", 0.1667, 0.3333, 0.5045], ["Ga", 0.3333, 0.6667, 0.5045], ["Ga", 0.3333, 0.1667, 0.5045], ["Ga", 0.5, 0.5, 0.5045], ["Ga", 0.6667, 0.8333, 0.5045], ["Ga", 0.5, 0.0, 0.5045], ["Ga", 0.6667, 0.3333, 0.5045], ["Ga", 0.8333, 0.6667, 0.5045], ["Ga", 0.8333, 0.1667, 0.5045], ["N", 0.1667, 0.6667, 0.4904], ["N", 0.3333, 1.0, 0.4904], ["N", 0.1667, 0.1667, 0.4904], ["N", 0.3333, 0.5, 0.4904], ["N", 0.5, 0.8333, 0.4904], ["N", 0.5, 0.3333, 0.4904], ["N", 0.6667, 0.6667, 0.4904], ["N", 0.8333, 1.0, 0.4904], ["N", 0.6667, 0.1667, 0.4904], ["N", 0.8333, 0.5, 0.4904], ["N", 0.0, 0.8333, 0.4904], ["N", 1.0, 0.3333, 0.4904], ["Ga", 0.1667, 0.6667, 0.4472], ["Ga", 0.3333, 1.0, 0.4472], ["Ga", 0.1667, 0.1667, 0.4472], ["Ga", 0.3333, 0.5, 0.4472], ["Ga", 0.5, 0.8333, 0.4472], ["Ga", 0.5, 0.3333, 0.4472], ["Ga", 0.6667, 0.6667, 0.4472], ["Ga", 0.8333, 1.0, 0.4472], ["Ga", 0.6667, 0.1667, 0.4472], ["Ga", 0.8333, 0.5, 0.4472], ["Ga", 0.0, 0.8333, 0.4472], ["Ga", 1.0, 0.3333, 0.4472], ["N", 0.0, 0.5, 0.4331], ["N", 0.1667, 0.8333, 0.4331], ["N", 0.0, 0.0, 0.4331], ["N", 0.1667, 0.3333, 0.4331], ["N", 0.3333, 0.6667, 0.4331], ["N", 0.3333, 0.1667, 0.4331], ["N", 0.5, 0.5, 0.4331], ["N", 0.6667, 0.8333, 0.4331], ["N", 0.5, 0.0, 0.4331], ["N", 0.6667, 0.3333, 0.4331], ["N", 0.8333, 0.6667, 0.4331], ["N", 0.8333, 0.1667, 0.4331], ["Ga", 0.0, 0.5, 0.3899], ["Ga", 0.1667, 0.8333, 0.3899], ["Ga", 0.0, 0.0, 0.3899], ["Ga", 0.1667, 0.3333, 0.3899], ["Ga", 0.3333, 0.6667, 0.3899], ["Ga", 0.3333, 0.1667, 0.3899], ["Ga", 0.5, 0.5, 0.3899], ["Ga", 0.6667, 0.8333, 0.3899], ["Ga", 0.5, 0.0, 0.3899], ["Ga", 0.6667, 0.3333, 0.3899], ["Ga", 0.8333, 0.6667, 0.3899], ["Ga", 0.8333, 0.1667, 0.3899], ["N", 0.1667, 0.6667, 0.3758], ["N", 0.3333, 1.0, 0.3758], ["N", 0.1667, 0.1667, 0.3758], ["N", 0.3333, 0.5, 0.3758], ["N", 0.5, 0.8333, 0.3758], ["N", 0.5, 0.3333, 0.3758], ["N", 0.6667, 0.6667, 0.3758], ["N", 0.8333, 1.0, 0.3758], ["N", 0.6667, 0.1667, 0.3758], ["N", 0.8333, 0.5, 0.3758], ["N", 0.0, 0.8333, 0.3758], ["N", 1.0, 0.3333, 0.3758], ["H", 0.3333, 1.0, 0.3532], ["H", 0.1667, 0.1667, 0.3532], ["H", 0.3333, 0.5, 0.3532], ["H", 0.5, 0.8333, 0.3532], ["H", 0.6667, 0.6667, 0.3532], ["H", 0.6667, 0.1667, 0.3532], ["H", 0.8333, 0.5, 0.3532], ["H", 0.0, 0.8333, 0.3532], ["H", 1.0, 0.3333, 0.3532], ["Ga", 0.9999, 0.4983, 0.9982], ["Ga", 0.1668, 0.8312, 0.9973], ["Ga", 0.0046, 0.0016, 1.0], ["Ga", 0.1714, 0.3324, 0.9976], ["Ga", 0.3318, 0.6647, 0.9999], ["Ga", 0.3299, 0.1586, 0.9999], ["Ga", 0.5034, 0.4968, 0.0011], ["Ga", 0.6623, 0.8251, 0.0014], ["Ga", 0.5076, 0.995, 0.0023], ["Ga", 0.6644, 0.3253, 0.0024], ["Ga", 0.834, 0.6645, 0.9996], ["Ga", 0.8345, 0.1658, 0.0001], ["N", 0.1641, 0.6655, 0.0133], ["N", 0.3354, 0.9942, 0.0126], ["N", 0.1687, 0.1659, 0.0143], ["N", 0.3357, 0.4986, 0.0131], ["N", 0.4988, 0.8248, 0.0162], ["N", 0.4956, 0.3258, 0.0145], ["N", 0.669, 0.6629, 0.0149], ["N", 0.8328, 0.9959, 0.0132], ["N", 0.6708, 0.1642, 0.0163], ["N", 0.8319, 0.4964, 0.0134], ["N", 0.0018, 0.8328, 0.0131], ["N", 0.0041, 0.3336, 0.0125], ["Ga", 0.1663, 0.6669, 0.0566], ["Ga", 0.3331, 0.9988, 0.0567], ["Ga", 0.1671, 0.1672, 0.0572], ["Ga", 0.3334, 0.4999, 0.0567], ["Ga", 0.4997, 0.8317, 0.0582], ["Ga", 0.499, 0.3321, 0.0575], ["Ga", 0.6673, 0.6662, 0.0577], ["Ga", 0.8333, 0.9996, 0.0569], ["Ga", 0.6677, 0.1664, 0.0583], ["Ga", 0.8338, 0.4999, 0.0569], ["Ga", 0.0006, 0.8334, 0.0567], ["Ga", 0.0011, 0.3339, 0.0563], ["N", 0.0, 0.5, 0.0714], ["N", 0.1667, 0.8333, 0.0714], ["N", 0.0, 0.0, 0.0714], ["N", 0.1667, 0.3333, 0.0714], ["N", 0.3333, 0.6667, 0.0714], ["N", 0.3333, 0.1667, 0.0714], ["N", 0.5, 0.5, 0.0714], ["N", 0.6667, 0.8333, 0.0714], ["N", 0.5, 0.0, 0.0714], ["N", 0.6667, 0.3333, 0.0714], ["N", 0.8333, 0.6667, 0.0714], ["N", 0.8333, 0.1667, 0.0714], ["Ga", 0.0, 0.5, 0.1146], ["Ga", 0.1667, 0.8333, 0.1146], ["Ga", 0.0, 0.0, 0.1146], ["Ga", 0.1667, 0.3333, 0.1146], ["Ga", 0.3333, 0.6667, 0.1146], ["Ga", 0.3333, 0.1667, 0.1146], ["Ga", 0.5, 0.5, 0.1146], ["Ga", 0.6667, 0.8333, 0.1146], ["Ga", 0.5, 0.0, 0.1146], ["Ga", 0.6667, 0.3333, 0.1146], ["Ga", 0.8333, 0.6667, 0.1146], ["Ga", 0.8333, 0.1667, 0.1146], ["N", 0.1667, 0.6667, 0.1287], ["N", 0.3333, 1.0, 0.1287], ["N", 0.1667, 0.1667, 0.1287], ["N", 0.3333, 0.5, 0.1287], ["N", 0.5, 0.8333, 0.1287], ["N", 0.5, 0.3333, 0.1287], ["N", 0.6667, 0.6667, 0.1287], ["N", 0.8333, 1.0, 0.1287], ["N", 0.6667, 0.1667, 0.1287], ["N", 0.8333, 0.5, 0.1287], ["N", 0.0, 0.8333, 0.1287], ["N", 1.0, 0.3333, 0.1287], ["Ga", 0.1667, 0.6667, 0.1719], ["Ga", 0.3333, 1.0, 0.1719], ["Ga", 0.1667, 0.1667, 0.1719], ["Ga", 0.3333, 0.5, 0.1719], ["Ga", 0.5, 0.8333, 0.1719], ["Ga", 0.5, 0.3333, 0.1719], ["Ga", 0.6667, 0.6667, 0.1719], ["Ga", 0.8333, 1.0, 0.1719], ["Ga", 0.6667, 0.1667, 0.1719], ["Ga", 0.8333, 0.5, 0.1719], ["Ga", 0.0, 0.8333, 0.1719], ["Ga", 1.0, 0.3333, 0.1719], ["N", 0.0, 0.5, 0.186], ["N", 0.1667, 0.8333, 0.186], ["N", 0.0, 0.0, 0.186], ["N", 0.1667, 0.3333, 0.186], ["N", 0.3333, 0.6667, 0.186], ["N", 0.3333, 0.1667, 0.186], ["N", 0.5, 0.5, 0.186], ["N", 0.6667, 0.8333, 0.186], ["N", 0.5, 0.0, 0.186], ["N", 0.6667, 0.3333, 0.186], ["N", 0.8333, 0.6667, 0.186], ["N", 0.8333, 0.1667, 0.186], ["Ga", 0.0, 0.5, 0.2292], ["Ga", 0.1667, 0.8333, 0.2292], ["Ga", 0.0, 0.0, 0.2292], ["Ga", 0.1667, 0.3333, 0.2292], ["Ga", 0.3333, 0.6667, 0.2292], ["Ga", 0.3333, 0.1667, 0.2292], ["Ga", 0.5, 0.5, 0.2292], ["Ga", 0.6667, 0.8333, 0.2292], ["Ga", 0.5, 0.0, 0.2292], ["Ga", 0.6667, 0.3333, 0.2292], ["Ga", 0.8333, 0.6667, 0.2292], ["Ga", 0.8333, 0.1667, 0.2292], ["N", 0.1667, 0.6667, 0.2434], ["N", 0.3333, 1.0, 0.2434], ["N", 0.1667, 0.1667, 0.2434], ["N", 0.3333, 0.5, 0.2434], ["N", 0.5, 0.8333, 0.2434], ["N", 0.5, 0.3333, 0.2434], ["N", 0.6667, 0.6667, 0.2434], ["N", 0.8333, 1.0, 0.2434], ["N", 0.6667, 0.1667, 0.2434], ["N", 0.8333, 0.5, 0.2434], ["N", 0.0, 0.8333, 0.2434], ["N", 1.0, 0.3333, 0.2434], ["H", 0.3333, 1.0, 0.2659], ["H", 0.1667, 0.1667, 0.2659], ["H", 0.3333, 0.5, 0.2659], ["H", 0.5, 0.8333, 0.2659], ["H", 0.6667, 0.6667, 0.2659], ["H", 0.6667, 0.1667, 0.2659], ["H", 0.8333, 0.5, 0.2659], ["H", 0.0, 0.8333, 0.2659], ["H", 1.0, 0.3333, 0.2659], ["O", 0.6734, 0.9813, 0.9144], ["Hf", 0.6541, 0.1648, 0.6829], ["Hf", 0.7326, 0.4631, 0.8019], ["O", 0.82, 0.8284, 0.9107], ["Hf", 0.1746, 0.6721, 0.6829], ["O", 0.5082, 0.0437, 0.6565], ["O", 0.7383, 0.8835, 0.7344], ["O", 0.013, 0.0329, 0.959], ["O", 0.0989, 0.9964, 0.902], ["O", 0.2155, 0.5788, 0.8016], ["O", 0.99, 0.9943, 0.6606], ["Hf", 0.9097, 0.9935, 0.7607], ["O", 0.7931, 0.997, 0.7952], ["O", 0.6042, 0.2598, 0.909], ["Si", 0.8759, 0.2602, 0.7377], ["Hf", 0.5107, 0.7141, 0.869], ["Hf", 0.6708, 0.1486, 0.9328], ["O", 0.6652, 0.1481, 0.8537], ["O", 0.1673, 0.5034, 0.7042], ["Si", 0.26, 0.8177, 0.8721], ["O", 0.1943, 0.3229, 0.8882], ["O", 0.6685, 0.8005, 0.9596], ["O", 0.8343, 0.159, 0.9589], ["O", 0.3321, 0.4061, 0.7913], ["O", 0.4411, 0.5312, 0.8488], ["Hf", 0.1125, 0.9469, 0.6869], ["O", 0.477, 0.6634, 0.7106], ["O", 0.571, 0.9831, 0.9657], ["O", 0.5371, 0.2504, 0.8027], ["O", 0.9992, 0.3618, 0.76], ["O", 0.3318, 0.9864, 0.8705], ["Si", 0.226, 0.8498, 0.7333], ["O", 0.6444, 0.5817, 0.7999], ["Hf", 0.7624, 0.3821, 0.8799], ["O", 0.4699, 0.9553, 0.759], ["O", 0.3265, 0.8025, 0.7151], ["O", 0.0865, 0.7603, 0.7118], ["O", 0.9885, 0.8709, 0.8431], ["O", 0.7038, 0.8453, 0.6605], ["O", 0.4382, 0.9888, 0.9237], ["Hf", 0.4997, 0.314, 0.9376], ["O", 0.3182, 0.1466, 0.9575], ["Si", 0.6351, 0.4753, 0.6718], ["Hf", 0.4823, 0.1333, 0.8412], ["Hf", 0.4795, 0.5986, 0.8023], ["O", 0.9607, 0.8662, 0.7769], ["O", 0.5722, 0.3378, 0.8586], ["O", 0.4958, 0.7712, 0.8256], ["Hf", 0.3705, 0.8172, 0.7927], ["O", 0.4066, 0.2242, 0.7555], ["O", 0.1475, 0.8409, 0.9553], ["O", 0.3753, 0.7738, 0.8828], ["Hf", 0.6751, 0.6425, 0.9296], ["O", 0.9015, 0.1002, 0.8533], ["O", 0.741, 0.1489, 0.7552], ["Hf", 0.8261, 0.9825, 0.9402], ["O", 0.2576, 0.0065, 0.7221], ["O", 0.8244, 0.4193, 0.8363], ["O", 0.2913, 0.1283, 0.6683], ["O", 0.8461, 0.3295, 0.7084], ["Hf", 0.3514, 0.5047, 0.6873], ["O", 0.5492, 0.4918, 0.9614], ["Hf", 0.8231, 0.9722, 0.6912], ["Hf", 0.2557, 0.9811, 0.9214], ["O", 0.3224, 0.6566, 0.659], ["O", 0.3405, 0.6971, 0.9605], ["O", 0.0132, 0.4989, 0.6597], ["O", 0.1922, 0.752, 0.8396], ["O", 0.7758, 0.6125, 0.6611], ["O", 0.3381, 0.2083, 0.907], ["O", 0.5707, 0.4237, 0.704], ["Hf", 0.5339, 0.8402, 0.7306], ["O", 0.2619, 0.0058, 0.805], ["O", 0.6311, 0.2747, 0.9629], ["O", 0.962, 0.1221, 0.9081], ["O", 0.9525, 0.6223, 0.8044], ["O", 0.6497, 0.9981, 0.701], ["O", 0.6486, 0.3396, 0.6587], ["Hf", 0.9987, 0.2836, 0.8762], ["O", 0.8426, 0.6719, 0.958], ["O", 0.9795, 0.9591, 0.7157], ["O", 0.5487, 0.1773, 0.7168], ["O", 0.8388, 0.1709, 0.6603], ["Hf", 0.7001, 0.9996, 0.8315], ["O", 0.463, 0.7218, 0.7705], ["Hf", 0.1298, 0.3674, 0.7896], ["O", 0.8224, 0.5583, 0.905], ["Hf", 0.9268, 0.9478, 0.8748], ["O", 0.023, 0.4845, 0.8739], ["O", 0.2917, 0.3362, 0.7115], ["O", 0.1988, 0.8009, 0.7677], ["Hf", 0.3964, 0.3516, 0.8718], ["O", 0.9979, 0.5226, 0.9579], ["Hf", 0.4777, 0.8289, 0.9339], ["Hf", 0.99, 0.6562, 0.9332], ["O", 0.5419, 0.4675, 0.9056], ["O", 0.0409, 0.3469, 0.8286], ["O", 0.106, 0.1684, 0.7801], ["Hf", 0.1539, 0.1914, 0.9273], ["O", 0.8374, 0.2723, 0.9022], ["O", 0.528, 0.6908, 0.912], ["O", 0.7074, 0.852, 0.8592], ["O", 0.7331, 0.3809, 0.7652], ["Hf", 0.0441, 0.537, 0.8313], ["Hf", 0.0653, 0.8354, 0.8069], ["Hf", 0.5754, 0.1788, 0.7616], ["O", 0.3241, 0.2228, 0.838], ["Hf", 0.3007, 0.1972, 0.7931], ["O", 0.1532, 0.7756, 0.9004], ["Hf", 0.3923, 0.2329, 0.7108], ["Hf", 0.0136, 0.3371, 0.6827], ["O", 0.1462, 0.8165, 0.658], ["O", 0.5072, 0.9923, 0.8153], ["O", 0.1705, 0.3476, 0.6586], ["O", 0.9437, 0.1763, 0.7185], ["O", 0.1965, 0.3291, 0.9577], ["O", 0.4971, 0.4849, 0.6573]]}, "structure_after_r2scan": {"lattice_angstrom": [[9.567, 5.524, 0.0], [-9.567, 5.524, 0.0], [0.0, 0.0, 45.319]], "sites_fractional": [["Ga", 0.9994, 0.4994, 0.619], ["Ga", 0.1627, 0.8313, 0.6174], ["Ga", 0.9961, 0.998, 0.6195], ["Ga", 0.1678, 0.3332, 0.6185], ["Ga", 0.3337, 0.6679, 0.6188], ["Ga", 0.3274, 0.1601, 0.6251], ["Ga", 0.4976, 0.4987, 0.6161], ["Ga", 0.6683, 0.8332, 0.6212], ["Ga", 0.4986, 0.0019, 0.619], ["Ga", 0.6636, 0.3318, 0.6176], ["Ga", 0.8262, 0.6621, 0.621], ["Ga", 0.8343, 0.165, 0.6187], ["N", 0.1656, 0.6655, 0.6046], ["N", 0.3296, 0.0005, 0.6057], ["N", 0.167, 0.1646, 0.6064], ["N", 0.3323, 0.501, 0.6043], ["N", 0.5017, 0.8351, 0.606], ["N", 0.4921, 0.3256, 0.6057], ["N", 0.665, 0.6668, 0.6047], ["N", 0.8324, 0.9999, 0.6048], ["N", 0.67, 0.1687, 0.6047], ["N", 0.8329, 0.4997, 0.6053], ["N", 0.9926, 0.8286, 0.6056], ["N", 0.9999, 0.3329, 0.605], ["Ga", 0.1666, 0.6664, 0.5617], ["Ga", 0.3331, 0.0014, 0.5625], ["Ga", 0.1677, 0.1661, 0.5629], ["Ga", 0.3329, 0.5003, 0.5614], ["Ga", 0.501, 0.8339, 0.5625], ["Ga", 0.4976, 0.3307, 0.5623], ["Ga", 0.6675, 0.6678, 0.5619], ["Ga", 0.8331, 0.9998, 0.562], ["Ga", 0.6676, 0.167, 0.5617], ["Ga", 0.8337, 0.5007, 0.5621], ["Ga", 0.9981, 0.8323, 0.5623], ["Ga", 0.9998, 0.3332, 0.5619], ["N", 0.0, 0.5, 0.5477], ["N", 0.1667, 0.8333, 0.5477], ["N", 0.0, 0.0, 0.5477], ["N", 0.1667, 0.3333, 0.5477], ["N", 0.3333, 0.6667, 0.5477], ["N", 0.3333, 0.1667, 0.5477], ["N", 0.5, 0.5, 0.5477], ["N", 0.6667, 0.8333, 0.5477], ["N", 0.5, 0.0, 0.5477], ["N", 0.6667, 0.3333, 0.5477], ["N", 0.8333, 0.6667, 0.5477], ["N", 0.8333, 0.1667, 0.5477], ["Ga", 0.0, 0.5, 0.5045], ["Ga", 0.1667, 0.8333, 0.5045], ["Ga", 0.0, 0.0, 0.5045], ["Ga", 0.1667, 0.3333, 0.5045], ["Ga", 0.3333, 0.6667, 0.5045], ["Ga", 0.3333, 0.1667, 0.5045], ["Ga", 0.5, 0.5, 0.5045], ["Ga", 0.6667, 0.8333, 0.5045], ["Ga", 0.5, 0.0, 0.5045], ["Ga", 0.6667, 0.3333, 0.5045], ["Ga", 0.8333, 0.6667, 0.5045], ["Ga", 0.8333, 0.1667, 0.5045], ["N", 0.1667, 0.6667, 0.4904], ["N", 0.3333, 1.0, 0.4904], ["N", 0.1667, 0.1667, 0.4904], ["N", 0.3333, 0.5, 0.4904], ["N", 0.5, 0.8333, 0.4904], ["N", 0.5, 0.3333, 0.4904], ["N", 0.6667, 0.6667, 0.4904], ["N", 0.8333, 1.0, 0.4904], ["N", 0.6667, 0.1667, 0.4904], ["N", 0.8333, 0.5, 0.4904], ["N", 0.0, 0.8333, 0.4904], ["N", 1.0, 0.3333, 0.4904], ["Ga", 0.1667, 0.6667, 0.4472], ["Ga", 0.3333, 1.0, 0.4472], ["Ga", 0.1667, 0.1667, 0.4472], ["Ga", 0.3333, 0.5, 0.4472], ["Ga", 0.5, 0.8333, 0.4472], ["Ga", 0.5, 0.3333, 0.4472], ["Ga", 0.6667, 0.6667, 0.4472], ["Ga", 0.8333, 1.0, 0.4472], ["Ga", 0.6667, 0.1667, 0.4472], ["Ga", 0.8333, 0.5, 0.4472], ["Ga", 0.0, 0.8333, 0.4472], ["Ga", 1.0, 0.3333, 0.4472], ["N", 0.0, 0.5, 0.4331], ["N", 0.1667, 0.8333, 0.4331], ["N", 0.0, 0.0, 0.4331], ["N", 0.1667, 0.3333, 0.4331], ["N", 0.3333, 0.6667, 0.4331], ["N", 0.3333, 0.1667, 0.4331], ["N", 0.5, 0.5, 0.4331], ["N", 0.6667, 0.8333, 0.4331], ["N", 0.5, 0.0, 0.4331], ["N", 0.6667, 0.3333, 0.4331], ["N", 0.8333, 0.6667, 0.4331], ["N", 0.8333, 0.1667, 0.4331], ["Ga", 0.0, 0.5, 0.3899], ["Ga", 0.1667, 0.8333, 0.3899], ["Ga", 0.0, 0.0, 0.3899], ["Ga", 0.1667, 0.3333, 0.3899], ["Ga", 0.3333, 0.6667, 0.3899], ["Ga", 0.3333, 0.1667, 0.3899], ["Ga", 0.5, 0.5, 0.3899], ["Ga", 0.6667, 0.8333, 0.3899], ["Ga", 0.5, 0.0, 0.3899], ["Ga", 0.6667, 0.3333, 0.3899], ["Ga", 0.8333, 0.6667, 0.3899], ["Ga", 0.8333, 0.1667, 0.3899], ["N", 0.1667, 0.6667, 0.3758], ["N", 0.3333, 1.0, 0.3758], ["N", 0.1667, 0.1667, 0.3758], ["N", 0.3333, 0.5, 0.3758], ["N", 0.5, 0.8333, 0.3758], ["N", 0.5, 0.3333, 0.3758], ["N", 0.6667, 0.6667, 0.3758], ["N", 0.8333, 1.0, 0.3758], ["N", 0.6667, 0.1667, 0.3758], ["N", 0.8333, 0.5, 0.3758], ["N", 0.0, 0.8333, 0.3758], ["N", 1.0, 0.3333, 0.3758], ["H", 0.3333, 1.0, 0.3532], ["H", 0.1667, 0.1667, 0.3532], ["H", 0.3333, 0.5, 0.3532], ["H", 0.5, 0.8333, 0.3532], ["H", 0.6667, 0.6667, 0.3532], ["H", 0.6667, 0.1667, 0.3532], ["H", 0.8333, 0.5, 0.3532], ["H", 0.0, 0.8333, 0.3532], ["H", 1.0, 0.3333, 0.3532], ["Ga", 0.0012, 0.5027, 0.9978], ["Ga", 0.1677, 0.8353, 0.9978], ["Ga", 0.0053, 0.0066, 0.9992], ["Ga", 0.1727, 0.3367, 0.9978], ["Ga", 0.3339, 0.6693, 0.9995], ["Ga", 0.3316, 0.1634, 0.9999], ["Ga", 0.5057, 0.5021, 0.001], ["Ga", 0.6656, 0.8302, 0.001], ["Ga", 0.5084, 0.9986, 0.0018], ["Ga", 0.6648, 0.3288, 0.0022], ["Ga", 0.8354, 0.669, 0.9994], ["Ga", 0.8349, 0.1694, 0.9998], ["N", 0.1658, 0.6691, 0.0132], ["N", 0.3367, 0.9985, 0.0127], ["N", 0.1698, 0.1696, 0.0141], ["N", 0.3376, 0.5031, 0.0131], ["N", 0.5013, 0.8292, 0.0157], ["N", 0.497, 0.3305, 0.0145], ["N", 0.6711, 0.6675, 0.0149], ["N", 0.8348, 0.0008, 0.0133], ["N", 0.6714, 0.1674, 0.016], ["N", 0.8331, 0.5002, 0.0132], ["N", 0.0029, 0.8375, 0.013], ["N", 0.0047, 0.3373, 0.0123], ["Ga", 0.1665, 0.6672, 0.0565], ["Ga", 0.3334, 0.9994, 0.0567], ["Ga", 0.167, 0.1674, 0.057], ["Ga", 0.3336, 0.5005, 0.0566], ["Ga", 0.5, 0.8322, 0.0579], ["Ga", 0.499, 0.3327, 0.0575], ["Ga", 0.6676, 0.6669, 0.0576], ["Ga", 0.8336, 0.0002, 0.0568], ["Ga", 0.6677, 0.1666, 0.0581], ["Ga", 0.8339, 0.5005, 0.0567], ["Ga", 0.0006, 0.8342, 0.0566], ["Ga", 0.001, 0.3344, 0.0562], ["N", 0.0, 0.5, 0.0714], ["N", 0.1667, 0.8333, 0.0714], ["N", 0.0, 0.0, 0.0714], ["N", 0.1667, 0.3333, 0.0714], ["N", 0.3333, 0.6667, 0.0714], ["N", 0.3333, 0.1667, 0.0714], ["N", 0.5, 0.5, 0.0714], ["N", 0.6667, 0.8333, 0.0714], ["N", 0.5, 0.0, 0.0714], ["N", 0.6667, 0.3333, 0.0714], ["N", 0.8333, 0.6667, 0.0714], ["N", 0.8333, 0.1667, 0.0714], ["Ga", 0.0, 0.5, 0.1146], ["Ga", 0.1667, 0.8333, 0.1146], ["Ga", 0.0, 0.0, 0.1146], ["Ga", 0.1667, 0.3333, 0.1146], ["Ga", 0.3333, 0.6667, 0.1146], ["Ga", 0.3333, 0.1667, 0.1146], ["Ga", 0.5, 0.5, 0.1146], ["Ga", 0.6667, 0.8333, 0.1146], ["Ga", 0.5, 0.0, 0.1146], ["Ga", 0.6667, 0.3333, 0.1146], ["Ga", 0.8333, 0.6667, 0.1146], ["Ga", 0.8333, 0.1667, 0.1146], ["N", 0.1667, 0.6667, 0.1287], ["N", 0.3333, 1.0, 0.1287], ["N", 0.1667, 0.1667, 0.1287], ["N", 0.3333, 0.5, 0.1287], ["N", 0.5, 0.8333, 0.1287], ["N", 0.5, 0.3333, 0.1287], ["N", 0.6667, 0.6667, 0.1287], ["N", 0.8333, 1.0, 0.1287], ["N", 0.6667, 0.1667, 0.1287], ["N", 0.8333, 0.5, 0.1287], ["N", 0.0, 0.8333, 0.1287], ["N", 1.0, 0.3333, 0.1287], ["Ga", 0.1667, 0.6667, 0.1719], ["Ga", 0.3333, 1.0, 0.1719], ["Ga", 0.1667, 0.1667, 0.1719], ["Ga", 0.3333, 0.5, 0.1719], ["Ga", 0.5, 0.8333, 0.1719], ["Ga", 0.5, 0.3333, 0.1719], ["Ga", 0.6667, 0.6667, 0.1719], ["Ga", 0.8333, 1.0, 0.1719], ["Ga", 0.6667, 0.1667, 0.1719], ["Ga", 0.8333, 0.5, 0.1719], ["Ga", 0.0, 0.8333, 0.1719], ["Ga", 1.0, 0.3333, 0.1719], ["N", 0.0, 0.5, 0.186], ["N", 0.1667, 0.8333, 0.186], ["N", 0.0, 0.0, 0.186], ["N", 0.1667, 0.3333, 0.186], ["N", 0.3333, 0.6667, 0.186], ["N", 0.3333, 0.1667, 0.186], ["N", 0.5, 0.5, 0.186], ["N", 0.6667, 0.8333, 0.186], ["N", 0.5, 0.0, 0.186], ["N", 0.6667, 0.3333, 0.186], ["N", 0.8333, 0.6667, 0.186], ["N", 0.8333, 0.1667, 0.186], ["Ga", 0.0, 0.5, 0.2292], ["Ga", 0.1667, 0.8333, 0.2292], ["Ga", 0.0, 0.0, 0.2292], ["Ga", 0.1667, 0.3333, 0.2292], ["Ga", 0.3333, 0.6667, 0.2292], ["Ga", 0.3333, 0.1667, 0.2292], ["Ga", 0.5, 0.5, 0.2292], ["Ga", 0.6667, 0.8333, 0.2292], ["Ga", 0.5, 0.0, 0.2292], ["Ga", 0.6667, 0.3333, 0.2292], ["Ga", 0.8333, 0.6667, 0.2292], ["Ga", 0.8333, 0.1667, 0.2292], ["N", 0.1667, 0.6667, 0.2434], ["N", 0.3333, 1.0, 0.2434], ["N", 0.1667, 0.1667, 0.2434], ["N", 0.3333, 0.5, 0.2434], ["N", 0.5, 0.8333, 0.2434], ["N", 0.5, 0.3333, 0.2434], ["N", 0.6667, 0.6667, 0.2434], ["N", 0.8333, 1.0, 0.2434], ["N", 0.6667, 0.1667, 0.2434], ["N", 0.8333, 0.5, 0.2434], ["N", 0.0, 0.8333, 0.2434], ["N", 1.0, 0.3333, 0.2434], ["H", 0.3333, 1.0, 0.2659], ["H", 0.1667, 0.1667, 0.2659], ["H", 0.3333, 0.5, 0.2659], ["H", 0.5, 0.8333, 0.2659], ["H", 0.6667, 0.6667, 0.2659], ["H", 0.6667, 0.1667, 0.2659], ["H", 0.8333, 0.5, 0.2659], ["H", 0.0, 0.8333, 0.2659], ["H", 1.0, 0.3333, 0.2659], ["O", 0.6687, 0.988, 0.9139], ["Hf", 0.6595, 0.1738, 0.684], ["Hf", 0.738, 0.4882, 0.7997], ["O", 0.8228, 0.8399, 0.9091], ["Hf", 0.1749, 0.6762, 0.6839], ["O", 0.5149, 0.0529, 0.657], ["O", 0.747, 0.8931, 0.7335], ["O", 0.0124, 0.0442, 0.9586], ["O", 0.1021, 0.0124, 0.902], ["O", 0.2258, 0.6003, 0.802], ["O", 0.9926, 0.9925, 0.6601], ["Hf", 0.922, 0.0159, 0.7582], ["O", 0.8034, 0.01, 0.7936], ["O", 0.6078, 0.2754, 0.909], ["Si", 0.8752, 0.2713, 0.739], ["Hf", 0.5208, 0.7414, 0.8689], ["Hf", 0.6685, 0.1576, 0.932], ["O", 0.6636, 0.158, 0.8521], ["O", 0.173, 0.5083, 0.705], ["Si", 0.2637, 0.8354, 0.8721], ["O", 0.1942, 0.3416, 0.888], ["O", 0.6796, 0.812, 0.9597], ["O", 0.8294, 0.1636, 0.9586], ["O", 0.3411, 0.4302, 0.7906], ["O", 0.4506, 0.5581, 0.8491], ["Hf", 0.1213, 0.9533, 0.6873], ["O", 0.4854, 0.6683, 0.7115], ["O", 0.5643, 0.988, 0.9646], ["O", 0.5395, 0.2852, 0.8027], ["O", 0.9968, 0.3783, 0.7613], ["O", 0.3419, 0.0026, 0.8677], ["Si", 0.2548, 0.8704, 0.7339], ["O", 0.6453, 0.6048, 0.7991], ["Hf", 0.7628, 0.3954, 0.8792], ["O", 0.4482, 0.9616, 0.7535], ["O", 0.3346, 0.8023, 0.7137], ["O", 0.1057, 0.7771, 0.7131], ["O", 0.0004, 0.8926, 0.8419], ["O", 0.7039, 0.848, 0.6605], ["O", 0.4355, 0.0032, 0.9229], ["Hf", 0.5013, 0.3261, 0.9373], ["O", 0.3202, 0.156, 0.9577], ["Si", 0.6409, 0.4839, 0.672], ["Hf", 0.4863, 0.1521, 0.8389], ["Hf", 0.4818, 0.6211, 0.8031], ["O", 0.9867, 0.8996, 0.7756], ["O", 0.5663, 0.3444, 0.8596], ["O", 0.5016, 0.8089, 0.8265], ["Hf", 0.3793, 0.8443, 0.7918], ["O", 0.4081, 0.2335, 0.7552], ["O", 0.1487, 0.8484, 0.956], ["O", 0.3748, 0.7869, 0.8838], ["Hf", 0.6796, 0.6548, 0.9289], ["O", 0.9076, 0.1175, 0.8516], ["O", 0.7384, 0.1573, 0.7558], ["Hf", 0.8271, 0.9917, 0.9387], ["O", 0.2727, 0.0203, 0.7208], ["O", 0.8196, 0.4405, 0.8352], ["O", 0.2964, 0.1353, 0.6679], ["O", 0.8508, 0.3362, 0.7086], ["Hf", 0.3577, 0.5124, 0.6877], ["O", 0.5537, 0.5031, 0.9613], ["Hf", 0.8276, 0.9777, 0.69], ["Hf", 0.2534, 0.995, 0.9231], ["O", 0.324, 0.6601, 0.6595], ["O", 0.3433, 0.7028, 0.9601], ["O", 0.0154, 0.499, 0.6604], ["O", 0.1918, 0.7654, 0.8402], ["O", 0.7817, 0.6199, 0.6609], ["O", 0.3383, 0.2268, 0.9071], ["O", 0.5791, 0.4367, 0.7044], ["Hf", 0.5405, 0.8473, 0.7296], ["O", 0.2819, 0.0293, 0.8053], ["O", 0.6277, 0.2799, 0.963], ["O", 0.9611, 0.1338, 0.9067], ["O", 0.9569, 0.6435, 0.8034], ["O", 0.6562, 0.0066, 0.7009], ["O", 0.6518, 0.3463, 0.659], ["Hf", 0.9984, 0.2981, 0.8751], ["O", 0.847, 0.6821, 0.9579], ["O", 0.9913, 0.9756, 0.715], ["O", 0.5578, 0.1902, 0.7177], ["O", 0.8474, 0.1725, 0.6613], ["Hf", 0.7099, 0.0185, 0.8289], ["O", 0.476, 0.7514, 0.7714], ["Hf", 0.1362, 0.3899, 0.7893], ["O", 0.8236, 0.5711, 0.905], ["Hf", 0.9319, 0.9635, 0.8732], ["O", 0.0129, 0.4958, 0.873], ["O", 0.2972, 0.3435, 0.7114], ["O", 0.2033, 0.8134, 0.7682], ["Hf", 0.3976, 0.3698, 0.8716], ["O", 0.9992, 0.5314, 0.9576], ["Hf", 0.471, 0.8376, 0.9325], ["Hf", 0.9921, 0.6658, 0.933], ["O", 0.5444, 0.4813, 0.9055], ["O", 0.0429, 0.3664, 0.828], ["O", 0.1142, 0.1939, 0.7799], ["Hf", 0.1535, 0.2084, 0.9261], ["O", 0.8349, 0.2808, 0.901], ["O", 0.5325, 0.7058, 0.9114], ["O", 0.7173, 0.8698, 0.8573], ["O", 0.7355, 0.3913, 0.7649], ["Hf", 0.043, 0.5546, 0.8307], ["Hf", 0.079, 0.8566, 0.8056], ["Hf", 0.5748, 0.1886, 0.7641], ["O", 0.32, 0.245, 0.8375], ["Hf", 0.3063, 0.2205, 0.7927], ["O", 0.1559, 0.7938, 0.9002], ["Hf", 0.4012, 0.2425, 0.7106], ["Hf", 0.0211, 0.3416, 0.6841], ["O", 0.1485, 0.8185, 0.658], ["O", 0.537, 0.041, 0.8054], ["O", 0.1742, 0.3515, 0.6589], ["O", 0.9482, 0.1858, 0.7219], ["O", 0.1974, 0.3396, 0.9579], ["O", 0.5017, 0.4914, 0.6574]]}, "definitions": "The barrier for holes is the channel's valence edge less the insulator's, and that for electrons is the insulator's conduction edge less the channel's. By our own rule, the glass's valence edge passes over one filled level for every 20 anions, which in oxides usually puts it 0.2 to 0.7 eV under the highest, and with nitrogen can put it further. Its conduction edge passes over up to as many empty levels that are spread over fewer than ten atoms.", "run_times": ["r²SCAN and HSE06 on the channel's crystal (4 atoms): 11 s on 16 vCPUs (Intel Xeon).", "melt, quench and vibrations of the glass with PET-MAD, 6 runs (99 atoms): 1,576 to 2,757 s each on 4 vCPUs (AMD EPYC).", "r²SCAN relaxation of the glass in the DFT code, 6 runs (99 atoms): 158 to 299 s each on 16 vCPUs (AMD EPYC, Intel Xeon).", "levels of the glass in the DFT code, once with HSE06 and twice with dielectric-dependent PBE0, 6 runs (99 atoms): 419 to 753 s each on 16 vCPUs (AMD EPYC, Intel Xeon).", "melt and quench of the insulator on the channel with PET-MAD, 10 runs (285 atoms): 712 to 1,735 s each on 16 vCPUs (AMD EPYC, Intel Xeon).", "r²SCAN relaxation of the stack in the DFT code, 10 runs (375 atoms): 466 to 1,391 s each on 16 vCPUs (AMD EPYC, Intel Xeon)."]}